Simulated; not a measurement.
{"formula": "BiCoS", "space_group": "P2_13", "property": "relaxed structure and formation energy", "method": {"name": "r²SCAN", "program": "dft", "known_error": "On compounds other than oxides and halides in our tests, it missed measured formation enthalpies by 0.06 eV per atom and volumes by 1.6% on average. Its competing phases and elements may have used any of our builds. Put on one zero, their energies agreed within 0.13 meV per atom in nine of ten, but about one magnetic run in fifty ended in another state."}, "notes": ["A learned potential took the relaxation's first steps, and DFT finished it. No distortion of lower symmetry was looked for, except any that an order of spins or orbitals brings, so the crystal may be unstable against one.", "The values with spin–orbit coupling rest on a further run, with no atom moved. All the others leave it out. In our tests on four compounds of Pb, formation energies lay 0.12 eV per atom below measured enthalpies on average without the coupling, and 0.03 below with it.", "The hull is built from a list of measured and predicted phases of these elements, in the same method. Most of those were relaxed by a learned potential and then loosely by DFT, which in a few left the potential's cell as it was.", "In our tests the cohesive energies of 22 transition metals missed by 0.4 eV per atom on average, and a compound carries its elements' errors in proportion.", "Without spin–orbit coupling, which lowers free atoms of Tl, Pb, Bi and Po, the cohesive energy is too high.", "Without spin–orbit coupling, the gap in r²SCAN of a compound of Pb, Bi or Po can be far wider than the real one, as it is in PbTe and Bi₂Te₃.", "With spin–orbit coupling a gap in r²SCAN is usually too narrow, so it needn't be nearer the real one than the gap without."], "caution": "Some of these results are doubtful; see the notes after them.", "values": {"formation_energy_eV_per_atom": -0.183, "energy_above_hull_meV_per_atom": 157, "cohesive_energy_eV_per_atom": 3.5, "band_gap_eV": 0.44, "gap_is_direct": false, "least_direct_gap_eV": 0.64, "density_g_per_cm3": 9.43, "volume_Å3_per_atom": 17.61, "magnetic_order": "none", "formation_energy_with_spin_orbit_eV_per_atom": -0.152, "band_gap_with_spin_orbit_eV": 0.32, "least_direct_gap_with_spin_orbit_eV": 0.52, "dimensions_of_bonding": 3, "is_polar": false, "nearest_neighbours_Å": {"Co–S": 2.34, "Bi–Co": 2.61}, "neighbours": {"Bi": "3 Co at 2.61 Å and 4 S (1 at 2.65 and 3 at 3.25 Å) [BiS₄, with angles of 68 and 140°; 3 more S at 3.37 Å]", "Co": "3 S at 2.34 Å and 3 Bi at 2.61 Å", "S": "3 Co at 2.34 Å and 4 Bi (1 at 2.65 and 3 at 3.25 Å)"}, "shortest_distances_of_other_pairs_Å": {"Bi–Bi": 3.65}, "lowest_mixture_of_other_formulas": [{"formula": "CoS", "space_group": "F-43m", "share_of_atoms": 0.667, "formation_energy_eV_per_atom": -0.51, "structure_is_from": "our own calculations"}, {"formula": "Bi", "share_of_atoms": 0.333}], "energy_above_that_mixture_meV_per_atom": 157}, "structure": {"cell": {"a": 5.957}, "sites": [["Bi", "4a", 0.3659, 0.3659, 0.3659], ["Co", "4a", 0.0267, 0.0267, 0.0267], ["S", "4a", 0.6227, 0.6227, 0.6227]], "relaxed_in": "r²SCAN", "before_relaxation": {"source": "a calculated one from the Alexandria database", "space_group": "P2_13", "cell": {"a": 5.975}, "sites": [["Bi", "4a", 0.3641, 0.3641, 0.3641], ["Co", "4a", 0.0313, 0.0313, 0.0313], ["S", "4a", 0.6242, 0.6242, 0.6242]]}}, "notes_on_the_results": {"notes": ["With a gap as narrow as this crystal's, r²SCAN can put the wrong valley lowest, as it does in Ge.", "Through its 4 S, Bi shares a face with 1 Co, and corners with 12 Bi (Bi–S–Bi 76 to 114°) and 9 Co. Through its 3 S, Co shares a face with 1 Bi, and corners with 9 Bi and 6 Co (Co–S–Co 118°).", "The formation energy is relative to rhombohedral Bi, ferromagnetic fcc Co (lower in r²SCAN than its usual form) and orthorhombic S₈.", "Another structure of this formula, one built by analogy with a form of CoSbS, in space group Pbca, lies 16 meV per atom below the crystal. That structure has a formation energy of −0.199 eV per atom and 18.0 Å³ per atom, and is listed with 24 atoms in its primitive cell. On its own mesh of k-points, that structure's gap is 0.3 eV in r²SCAN (a full calculation, which looks between those k-points, may find it up to 1 eV narrower, or closed).", "The relaxed crystal is itself among the listed phases, one built by analogy with a form of BiRhS.", "No moments survive from a start with parallel spins.", "The band gap is indirect, from a point near k = (0.33, 0, 0.3) to a point near k = (0.15, 0, 0). The least direct gap lies at a point near k = (0.26, 0, 0.19). Here k is in the reciprocal axes of the conventional cell.", "Spin–orbit coupling changes the gap by at most a third, and on average narrows the direct gaps by under a third of the least one, so the bands are taken not to be inverted by it."]}, "run_times": {"relaxation_and_ground_state": ["The learned potential PET-OMat, first guess at the structure, which DFT may not use (12 atoms): 10 s on 4 vCPUs (AMD EPYC).", "r²SCAN single point, 4 runs (12 atoms): from 8 s (54 k-points) to 18 s (54 k-points, spin-polarised) on 4 vCPUs (AMD EPYC), summing to 58 s.", "r²SCAN relaxation (12 atoms, 5×5×5 k-mesh, 6 steps): 16 s on 4 vCPUs (AMD EPYC).", "r²SCAN single point with band energies, 3 runs (12 atoms, 108 k-points): from 18 s (bands at 18 k-points) to 36 s (bands at 71 k-points) on 4 vCPUs (AMD EPYC), summing to 86 s.", "r²SCAN+SOC single point with band energies, 2 runs (12 atoms, 54 k-points): 12 s (bands at 13 k-points) and 13 s (with a search for the band edges over many further k-points) on 16 vCPUs (AMD EPYC).", "Together these used 18 vCPU-minutes."]}}